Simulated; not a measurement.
{"formula": "ZnFeF5", "space_group": "P-1", "property": "band gap and magnetic moments under pressure", "method": {"name": "r²SCAN+U (U = 2.5 eV on Fe), from cells of slightly less and more volume with the shape and atoms relaxed, at 0 K", "program": "dft", "known_error": "In our tests of r²SCAN on nine mostly stiff crystals without moments, the gap's dE/d ln V was on average 1.0 eV from the measured one and its dE/dP 7 meV per GPa, though a soft crystal's error per GPa can be many times that, and those tests say nothing of a magnet's slopes."}, "notes": ["The remaining notes are on the crystal's structure and ground state.", "In our tests on five chlorides and bromides, the gap in r²SCAN with a U was up to 1.5 eV too narrow. We have tested no fluoride, whose gap may be several eV too narrow.", "r²SCAN+U can choose the wrong magnetic order, or give one to a crystal that really has none."], "caution": "Some of these results are doubtful; see the notes after them.", "structure": {"cell": {"a": 5.16, "b": 5.328, "c": 7.299, "alpha": 109.25, "beta": 97.06, "gamma": 107.26}, "sites": [["Zn", "2i", 0.4742, 0.2491, 0.7659], ["Fe", "1a", 0, 0, 0], ["Fe", "1g", 0, 0.5, 0.5], ["F", "2i", 0.1011, 0.8508, 0.7452], ["F", "2i", 0.1779, 0.3367, 0.6488], ["F", "2i", 0.2852, 0.9095, 0.1294], ["F", "2i", 0.2879, 0.3481, 0.0332], ["F", "2i", 0.3417, 0.7009, 0.4502]], "relaxed_in": "r²SCAN+U (U = 2.5 eV on Fe)", "starting_structure": "a calculated one from the Materials Project"}, "values": {"gap_slope_with_pressure_meV_per_GPa": null, "gap_slope_with_log_volume_eV": null, "least_direct_gap_slope_with_log_volume_eV": null, "log_moment_slope_with_log_volume": -0.05, "hydrostatic_bulk_modulus_GPa": 52.0}, "ground_state": {"method": "r²SCAN+U", "program": "dft", "energy_above_hull_meV_per_atom": 54, "band_gap_eV": 3.13, "magnetic_order": "antiferromagnetic"}, "notes_on_the_results": {"notes": ["With 2% less and more volume (steps of 0.02 in ln V), and the shape and atoms relaxed, in the same magnetic order, the pressure changes by +1.30 and −0.78 GPa, which is a bulk modulus of 52.0 GPa. Each 1% of volume changes a by 0.23%, b by 0.42% and c by 0.02%, and the angles too.", "The r²SCAN+U gap changes by −20 meV when squeezed and by +46 meV when stretched. Those make no single slope. The squeezed side alone gives a dE/d ln V of 1.02 eV and the stretched side 2.32, and neither counts as a result.", "The least direct gap changes by −20 meV when squeezed and by +46 meV when stretched. Those make no single slope. The squeezed side alone gives a dE/d ln V of 1.02 eV and the stretched side 2.31, and neither counts as a result.", "The integral of the spin density's size, which is 0.70 μB per atom, changes by +0.08% when squeezed and by −0.14% when stretched, so d ln m/d ln V is −0.05.", "The remaining notes are on the crystal's structure and ground state.", "The crystal's relaxation began in space group C2/c with 14 atoms in the primitive cell, and didn't keep that symmetry."]}, "run_times": {"this_property": ["r²SCAN+U relaxation in a fixed cell, 11 runs (28 atoms, 120 k-points, spin-polarised): from 43 s to 2.2 min (both of those: 5 steps) on 16 vCPUs, summing to 18 min.", "r²SCAN+U single point with band energies, 3 runs (28 atoms, 120 k-points, spin-polarised): from 42 s (bands at 68 k-points) to 70 s (bands at 69 k-points) on 16 vCPUs (Intel Xeon), summing to 2.9 min.", "Together these used 5.5 vCPU-hours."]}}